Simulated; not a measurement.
{"formula": "NaCrSi2O6", "space_group": "C2/c", "property": "relaxed structure and ground state", "method": {"name": "HSEsol", "program": "dft", "in_general": "The crystal is relaxed with density functional theory in a plane-wave PAW code, using HSEsol, a hybrid of PBEsol with a quarter of exact exchange at short range, with spin. DFT starts from a learned potential's guess (PET-MAD or PET-OMat) where that lies near the starting structure, and from the starting structure too where the guess goes far. A few collinear magnetic orders are tried wherever a moment survives, and the relaxation keeps the starting symmetry unless such an order lowers it. All this is at 0 K, for perfectly ordered crystals, without zero-point energy, spin–orbit coupling, a Hubbard U or long-range dispersion forces. Here r²SCAN relaxes each crystal first and searches its magnetic orders. HSEsol then relaxes it again on a coarser k-mesh, and its energy is corrected to the usual mesh by the change that r²SCAN shows between the two. In HSE06, where we tested it, that leaves an error of about 2 meV per atom in an insulator, and up to 20 in a metal. Where both functionals give a crystal no moments and a gap of over 0.15 eV, and r²SCAN shows that the coarser mesh displaces its structure, that is corrected in the same way.", "caveats": ["HSEsol keeps HSE06's screening length, which HSE06's authors chose partly by its agreement with 13 solids' measured band gaps, and this crystal may have been among them."]}, "values": {"volume_Å3_per_atom": 10.29, "density_g_per_cm3": 3.67, "formation_energy_eV_per_atom": -2.746, "band_gap_eV": 4.81, "least_direct_gap_eV": 4.93, "magnetic_order": "ferromagnetic", "net_spin_moment_μB_per_formula_unit": 3.0, "largest_atomic_spin_moment_μB": 2.41}, "structure": {"cell": {"a": 9.52, "b": 8.647, "c": 5.247, "beta": 107.71}, "sites": [["Na", "4e", 0, 0.201, 0.25], ["Cr", "4e", 0, 0.5916, 0.25], ["Si", "8f", 0.2074, 0.092, 0.7666], ["O", "8f", 0.1132, 0.4207, 0.1358], ["O", "8f", 0.1393, 0.2601, 0.6967], ["O", "8f", 0.1464, 0.0094, 0.991]], "relaxed_in": "HSEsol", "starting_structure": "a measured one from the Crystallography Open Database", "before_relaxation": {"space_group": "C2/c", "cell": {"a": 9.572, "b": 8.709, "c": 5.268, "beta": 107.5}, "sites": [["Na", "4e", 0, 0.2001, 0.25], ["Cr", "4e", 0, 0.5923, 0.25], ["Si", "8f", 0.2074, 0.0918, 0.7657], ["O", "8f", 0.1137, 0.4216, 0.1366], ["O", "8f", 0.1395, 0.2589, 0.6967], ["O", "8f", 0.1471, 0.0095, 0.9908]]}}, "measured": ["Measured at an unlisted temperature: a = 9.572 Å, b = 8.709 Å, c = 5.268 Å and β = 107.50° (Origlieri et al., American Mineralogist 88, 1025, 2003; COD 9003044). The relaxed volume is 1.8% smaller. In the measured cell, the relaxed fractional coordinates put every atom within 0.02 Å of its measured place."], "notes_on_the_results": {"notes": ["Relaxed NaCrSi₂O₆: space group C2/c, 20 atoms in the primitive cell, 10.29 Å³ per atom, 3.67 g/cm³", "Neighbours: Na has 8 O (6 at 2.35 to 2.40 and 2 at 2.77 Å). Cr has 6 O (2 at 1.93, 2 at 1.99 and 2 at 2.02 Å) [CrO₆ octahedron, angles 80 to 96°]. Si has 4 O (1 at 1.59, 2 at 1.63 and 1 at 1.64 Å) [SiO₄ tetrahedron, angles 106 to 117°]. O1 has 1 Si at 1.63 Å, 2 Cr at 1.99 and 2.02 Å and 1 Na at 2.35 Å. O2 has 1 Si at 1.59 Å, 1 Cr at 1.93 Å (Si–O–Cr 146°) and 1 Na at 2.37 Å. O3 has 2 Si at 1.63 and 1.64 Å (140° apart) and 2 Na at 2.40 and 2.77 Å. The shortest Na–Si distance is 2.98 Å, Cr–Cr 3.07 Å, Si–Si 3.07 Å, Cr–Si 3.15 Å and Na–Cr 3.18 Å.", "Formation energy: −2.746 eV per atom, from bcc Na (space group Im-3m), antiferromagnetic bcc Cr (space group Im-3m), Si (space group Fd-3m) and O₂ molecules.", "Magnetism: undecided, since HSEsol can't rank its best parallel and opposed orders. The results here are for the one that is ferromagnetic, with a net moment of 3.00 μB per formula unit (μ₀M = 0.340 T). The moments within atomic spheres, whose radii are about 0.4 of each atom's shortest bond and so grow with it, are Cr 2.41 μB. r²SCAN searched the magnetic orders from 11 collinear starts, and its best with opposed spins was then relaxed in HSEsol too. In HSEsol that lies 0.2 meV per Cr above parallel spins, which is too little to rank them. In r²SCAN itself, the best order with opposed spins lies 0.3 meV per Cr above parallel spins.", "r²SCAN had relaxed the crystal to 10.50 Å³ per atom.", "Band gap (HSEsol): 4.81 eV, indirect, from the zone-boundary point k = (0.5, 0.5, 0) to a point near k = (0.01, 0.02, −0.42). Both edges belong to the majority spin. The least direct gap within one spin is 4.93 eV, at a point near k = (0.01, 0.02, −0.42). On this structure r²SCAN's gap is 2.99 eV, and its least direct gap within one spin is 3.05 eV. Here k is in the reciprocal axes of the conventional cell."]}, "run_times": {"this_calculation": ["r²SCAN single point, 7 runs (20 atoms): from 4 s (32 k-points, light settings) to 13 s (32 k-points, spin-polarised) on 4 vCPUs, summing to 51 s.", "r²SCAN single point, 14 runs (spin-polarised): from 5 s (40 atoms, 16 k-points, light settings) to 37 s (40 atoms, 112 k-points) on 16 vCPUs, summing to 3.2 min.", "r²SCAN relaxation (20 atoms, 45 k-points, spin-polarised, 6 steps): 8 s on 16 vCPUs (AMD EPYC).", "HSEsol single point, 4 runs (spin-polarised): from 92 s (20 atoms, 32 k-points) to 9.3 min (40 atoms, 16 k-points) on 16 vCPUs, summing to 18 min.", "PBEsol+U single point, 2 runs (spin-polarised): 11 s (20 atoms, 12 k-points) and 20 s (40 atoms, 6 k-points) on 4 vCPUs (Intel Xeon).", "HSEsol relaxation, 2 runs (spin-polarised, 5 steps): 4.9 min (20 atoms, 32 k-points) and 37 min (40 atoms, 16 k-points) on 16 vCPUs.", "r²SCAN single point with band energies, 3 runs (20 atoms, 196 k-points, spin-polarised): from 13 s (bands at 49 k-points) to 32 s (bands at 107 k-points) on 16 vCPUs, summing to 59 s.", "HSEsol single point with band energies (20 atoms, 36 k-points, bands at 3 k-points, spin-polarised): 78 s on 16 vCPUs (AMD EPYC).", "Together these used 18 vCPU-hours."]}}